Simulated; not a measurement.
{"formula": "YIrO5", "space_group": "C2/c", "property": "Mössbauer parameters", "of": {"nucleus": "193Ir"}, "method": {"name": "r²SCAN", "program": "dft", "known_error": "These runs use's own PAW data, which differ from the ground state's."}, "notes": ["Spin–orbit coupling is left out, which can move the gradients at and beside Ir. In our tests it moved some heavy elements' by next to nothing, and Bi's in Bi₂Se₃ by over half."], "structure": {"cell": {"a": 8.935, "b": 6.467, "c": 7.369, "beta": 114.21}, "sites": [["Y", "4e", 0, 0.4595, 0.25], ["Ir", "4a", 0, 0, 0], ["O", "4e", 0, 0.1008, 0.25], ["O", "8f", 0.0141, 0.2964, 0.9686], ["O", "8f", 0.2168, 0.0178, 0.6125]], "relaxed_in": "r²SCAN", "starting_structure": "a calculated one from the Alexandria database"}, "values": {"sites": {"Ir": {"isomer_shift_mm_per_s": 1.65, "quadrupole_splitting_mm_per_s": -2.73, "Vzz_1e21_V_per_m2": -17.6, "asymmetry": 0.13, "Vzz_axis": "towards a neighbouring O"}}}, "ground_state": {"method": "r²SCAN", "program": "dft", "energy_above_hull_meV_per_atom": 135, "magnetic_order": "none"}, "notes_on_the_results": {"notes": ["The parameters are for atoms at rest. Velocities are for the γ ray of 73 keV. The splitting has the sign of eQVzz, for the ground level's tabulated quadrupole moment Q of +751 mb (Stone, IAEA, INDC(NDS)-0833, 2021).", "By Löwdin's projections in the DFT code, Ir's d orbitals hold 6.45 electrons, and dxy + dx²−y² − (dxz + dyz)/2 − dz² is −0.35, with z along the axis of Vzz. These counts move charge from anions to cations, so they compare only between sites with like neighbours, and to about 0.03 electron. A positive imbalance makes Vzz more positive, but uneven p orbitals, which aren't counted, often outweigh it.", "The isomer shift is against Ir metal, from the density at the nucleus by a straight line that is fitted to the measured shifts of 7 sites. So few sites make the known error itself unsure, and five of them are complex ions, which we calculated in salts of our own choice.", "The remaining notes are on the crystal's structure and ground state.", "Spin–orbit coupling takes the ground state's density of states at the Fermi level from 0.43 to 0.32 per eV per atom."]}, "run_times": {"this_property": ["r²SCAN single point with electric field gradients (14 atoms, 980 k-points): 41 s on 4 vCPUs (Intel Xeon).", "r²SCAN single point with electric field gradients on a coarser k-mesh as a check (14 atoms, 432 k-points): 55 s on 4 vCPUs (Intel Xeon).", "r²SCAN single point (14 atoms, 432 k-points): 16 s on 16 vCPUs (AMD EPYC).", "Together these used 11 vCPU-minutes."]}}